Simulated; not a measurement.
{"formula": "LiTlCoF6", "space_group": "P4_2nm", "property": "band gap", "method": {"name": "HSE06, without phonons or spin–orbit coupling, but for the values that name the coupling", "program": "dft", "known_error": "In our tests on 44 magnetic insulators of 3d metals, HSE06 missed the measured gap, mostly an edge of absorption, by 0.7 eV on average, and was usually too wide."}, "notes": ["Whether the gap is direct is judged in the zone of the magnetic cell, which is twice as large as the crystal's primitive cell and folds its bands.", "Excitations within a partly filled d shell can absorb light far below this gap.", "That is with the moments along c, and is only an estimate, since a magnet's band edges may be other states in the two methods.", "The remaining notes are on the crystal's structure and ground state.", "r²SCAN+U can choose the wrong magnetic order, or give one to a crystal that really has none."], "caution": "The crystal's structure or ground state is in some doubt; see the notes after the results.", "values": {"band_gap_eV": 2.64, "gap_type": "direct", "least_direct_gap_eV": 2.64, "band_gap_with_spin_orbit_eV": 2.65, "sizes_of_the_largest_moments_within_atomic_spheres_μB": {"Co": 2.66}}, "structure": {"cell": {"a": 4.819, "c": 9.719}, "sites": [["Li", "2a", 0, 0, 0], ["Tl", "2a", 0, 0, 0.3342], ["Co", "2a", 0, 0, 0.6676], ["F", "4c", 0.1829, 0.1829, 0.8346], ["F", "4c", 0.1993, 0.1993, 0.5098], ["F", "4c", 0.203, 0.203, 0.1609]], "relaxed_in": "r²SCAN+U (U = 2.3 eV on Co)", "starting_structure": "a calculated one from the Alexandria database"}, "ground_state": {"method": "r²SCAN+U", "program": "dft", "energy_above_hull_meV_per_atom": 25, "band_gap_eV": 1.81, "band_gap_with_spin_orbit_eV": 1.82, "magnetic_order": "antiferromagnetic", "kind_of_order_is_decided_in_this_method": false}, "notes_on_the_results": {"notes": ["The gap with spin–orbit coupling is HSE06's, plus the 0.01 eV that the coupling adds to the gap in r²SCAN+U on this structure.", "The remaining notes are on the crystal's structure and ground state.", "The magnetic order is undecided, since the lowest states are too close to rank with confidence.", "The gap depends on the order: in r²SCAN+U and on the same k-points, another state, with a net moment of 3.0 μB per formula unit, has a gap that is 0.08 eV narrower."]}, "run_times": {"this_property": ["HSE06 single point with band energies (36 atoms, 45 k-points, bands at 7 k-points, spin-polarised): 2.3 min on 32 vCPUs (Intel Xeon)."]}}